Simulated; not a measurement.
{"formula": "Ti6AlBi2", "space_group": "P-62m", "property": "relaxed structure and formation energy", "method": {"name": "r²SCAN", "program": "dft", "known_error": "On compounds other than oxides and halides in our tests, it missed measured formation enthalpies by 0.06 eV per atom and volumes by 1.6% on average. Its competing phases and elements may have used any of our builds. Put on one zero, their energies agreed within 0.13 meV per atom in nine of ten, but about one magnetic run in fifty ended in another state."}, "notes": ["A learned potential took the relaxation's first steps, and DFT finished it. No distortion of lower symmetry was looked for, except any that an order of spins or orbitals brings, so the crystal may be unstable against one.", "The values with spin–orbit coupling rest on a further run, with no atom moved. All the others leave it out. In our tests on four compounds of Pb, formation energies lay 0.12 eV per atom below measured enthalpies on average without the coupling, and 0.03 below with it.", "The hull is built from a list of measured and predicted phases of these elements, in the same method. Most of those were relaxed by a learned potential and then loosely by DFT, which in a few left the potential's cell as it was.", "In our tests the cohesive energies of 22 transition metals missed by 0.4 eV per atom on average, and a compound carries its elements' errors in proportion.", "Without spin–orbit coupling, which lowers free atoms of Tl, Pb, Bi and Po, the cohesive energy is too high.", "The states at the Fermi level are averaged over about 0.1 eV.", "A label such as Ti1 counts that element's sites, in the structure's order.", "The formation energy is relative to ω-Ti (lower in r²SCAN than its usual form), fcc Al and rhombohedral Bi.", "Our list of phases has no other structure of this formula, so none was compared."], "structure": {"cell": {"a": 7.183, "c": 3.864}, "sites": [["Ti", "3f", 0.3845, 0, 0], ["Ti", "3g", 0.7692, 0, 0.5], ["Al", "1a", 0, 0, 0], ["Bi", "2d", "1/3", "2/3", 0.5]], "relaxed_in": "r²SCAN", "before_relaxation": {"source": "a calculated one from the Open Quantum Materials Database", "space_group": "P-62m", "cell": {"a": 7.203, "c": 3.854}, "sites": [["Ti", "3f", 0.3825, 0, 0], ["Ti", "3g", 0.7699, 0, 0.5], ["Al", "1a", 0, 0, 0], ["Bi", "2d", "1/3", "2/3", 0.5]]}}, "values": {"formation_energy_eV_per_atom": -0.251, "energy_above_hull_meV_per_atom": 35, "cohesive_energy_eV_per_atom": 4.28, "band_gap_eV": 0.0, "states_at_fermi_level_per_eV_per_atom": 0.25, "unenhanced_sommerfeld_coefficient_mJ_per_K2_per_mol_of_atoms": 0.59, "density_g_per_cm3": 7.04, "volume_Å3_per_atom": 19.18, "magnetic_order": "none", "formation_energy_with_spin_orbit_eV_per_atom": -0.23, "band_gap_with_spin_orbit_eV": 0.0, "states_at_fermi_level_with_spin_orbit_per_eV_per_atom": 0.25, "dimensions_of_bonding": 3, "is_polar": false, "nearest_neighbours_Å": {"Ti–Al": 2.55, "Ti–Bi": 2.84}, "neighbours": {"Ti1": "1 Al at 2.76 Å, 4 Bi at 2.95 Å and 6 Ti (4 at 3.09 and 2 at 3.37 Å)", "Ti2": "2 Al at 2.55 Å (99° apart), 2 Bi at 2.84 Å and 8 Ti (2 at 2.87, 4 at 3.09 and 2 at 3.37 Å)", "Al": "9 Ti (6 at 2.55 and 3 at 2.76 Å) [tricapped trigonal prism]", "Bi": "9 Ti (3 at 2.84 and 6 at 2.95 Å)"}, "shortest_distances_of_other_pairs_Å": {"Al–Al": 3.86, "Bi–Bi": 3.86}, "lowest_mixture_of_other_formulas": [{"formula": "Ti5AlBi2", "space_group": "I4/mcm", "share_of_atoms": 0.444, "formation_energy_eV_per_atom": -0.309, "structure_is_from": "our own calculations"}, {"formula": "Ti2Bi", "space_group": "I4/mmm", "share_of_atoms": 0.333, "formation_energy_eV_per_atom": -0.248, "structure_is_from": "the Materials Project"}, {"formula": "Ti3Al", "space_group": "P6_3/mmc", "share_of_atoms": 0.222, "formation_energy_eV_per_atom": -0.296, "structure_is_from": "the Materials Project"}], "energy_above_that_mixture_meV_per_atom": 35}, "notes_on_the_results": {"notes": ["No lower state came from starting with parallel or opposed spins."]}, "run_times": {"relaxation_and_ground_state": ["The learned potential PET-MAD, first guess at the structure, which DFT may not use (9 atoms): 10 s on 4 vCPUs (AMD EPYC).", "r²SCAN single point, 11 runs: from 9 s (9 atoms, 225 k-points, light settings) to 34 s (18 atoms, 5×5×5 k-mesh, spin-polarised, light settings) on 4 vCPUs, summing to 3.4 min.", "r²SCAN single point, 3 runs (18 atoms, spin-polarised, light settings): from 26 s (162 k-points) to 50 s (180 k-points) on 16 vCPUs (AMD EPYC), summing to 1.7 min.", "r²SCAN relaxation (9 atoms, 250 k-points, 6 steps): 30 s on 4 vCPUs (AMD EPYC).", "r²SCAN single point with band energies (9 atoms, 360 k-points, bands at 128 k-points): 9 s on 16 vCPUs (AMD EPYC).", "r²SCAN single point with density of states (9 atoms, 128 k-points, 1,024-point k-mesh for the density of states): 17 s on 4 vCPUs (AMD EPYC).", "r²SCAN+SOC single point with density of states (9 atoms, 128 k-points, 1,024-point k-mesh for the density of states): 24 s on 16 vCPUs (AMD EPYC).", "Together these used 53 vCPU-minutes."]}}